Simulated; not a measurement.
{"formula": "ZrGa3", "space_group": "I4/mmm", "property": "electric field gradients and quadrupole couplings", "method": {"name": "r²SCAN", "program": "dft", "known_error": "In our tests on 74 crystals, 83 quadrupole couplings of various elements lay typically 10% from the measured ones, and within 25% four times in five, though small ones can be far off."}, "notes": ["The gradients are for atoms at rest. Vzz is the tensor's principal value of largest size. A coupling is the size of eQVzz/h, for the isotope's tabulated quadrupole moment Q (Stone, IAEA, INDC(NDS)-0833, 2021). A site's number counts its element's sites in the structure's order."], "caution": "Some of these results are doubtful; see the notes after them.", "structure": {"cell": {"a": 3.951, "c": 17.463}, "sites": [["Zr", "4e", 0, 0, 0.1184], ["Ga", "4c", 0, 0.5, 0], ["Ga", "4d", 0, 0.5, 0.25], ["Ga", "4e", 0, 0, 0.3767]], "relaxed_in": "r²SCAN", "starting_structure": "a calculated one from the Materials Project"}, "values": {"sites": {"Zr": {"Vzz_1e21_V_per_m2": 0.08, "asymmetry": 0.0, "isotope": "91Zr", "quadrupole_coupling_size_MHz": 0.319, "highest_NQR_line_MHz": 0.096}, "Ga1": {"Vzz_1e21_V_per_m2": 7.86, "asymmetry": 0.03, "Vzz_axis": "at right angles to c", "isotope": "69Ga", "quadrupole_coupling_size_MHz": 32.5, "highest_NQR_line_MHz": 16.3}, "Ga2": {"Vzz_1e21_V_per_m2": -1.9, "asymmetry": 0.0, "Vzz_axis": "along c", "isotope": "69Ga", "quadrupole_coupling_size_MHz": 7.84, "highest_NQR_line_MHz": 3.92}, "Ga3": {"Vzz_1e21_V_per_m2": 10.2, "asymmetry": 0.0, "Vzz_axis": "along c", "isotope": "69Ga", "quadrupole_coupling_size_MHz": 42.1, "highest_NQR_line_MHz": 21.1}}}, "ground_state": {"method": "r²SCAN", "program": "dft", "energy_above_hull_meV_per_atom": 0, "magnetic_order": "none"}, "notes_on_the_results": {"notes": ["By Löwdin's projections, Ga1's p orbital along the axis of Vzz holds 0.60 electrons, and the two across it 0.76 each on average; Ga2's p orbital along the axis of Vzz holds 0.74 electrons, and the two across it 0.68 each on average; Ga3's p orbital along the axis of Vzz holds 0.54 electrons, and the two across it 0.74 each on average. These counts move charge from anions to cations, so they compare only between sites with like neighbours, and to about 0.03 electron. They can explain a change of tens of percent in a gradient, but no smaller one.", "At Zr, a coarser mesh of k-points may change the gradient by up to a quarter, or by 0.04 × 10²¹ V/m² where it is small."]}, "run_times": {"this_property": ["r²SCAN single point with electric field gradients (8 atoms, 3,087 k-points): 23 s on 16 vCPUs (Intel Xeon).", "r²SCAN single point with electric field gradients (8 atoms, 1,600 k-points): 12 s on 4 vCPUs (AMD EPYC).", "r²SCAN single point (8 atoms, 675 k-points): 9 s on 4 vCPUs (AMD EPYC).", "Together these used 7.5 vCPU-minutes."]}}